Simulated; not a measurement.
{"formula": "Mn2FeF6", "space_group": "P4_2/mnm", "property": "Bader charges", "method": {"name": "r²SCAN+U (U = 1.7 eV on Mn and 2.5 eV on Fe), with Bader's analysis of the density", "program": "our DFT code", "known_error": "In our tests on over 100 crystals, our DFT code's and VASP's mean charges of an element differed by 0.01 e in the median, and by about 0.3 e at most, in perchlorates, where our DFT code's match a calculation with all the electrons."}, "notes": ["A Bader charge is not an oxidation state: in a salt it's usually smaller, and in an alloy it also counts how the atoms share the space.", "Our own script averages the atoms' charges, and gives any maximum of the density on a bond between two like atoms of a non-metal or metalloid to those atoms.", "The remaining notes are on the crystal's structure and ground state.", "In our tests on five chlorides and bromides, the gap in r²SCAN with a U was up to 1.5 eV too narrow. We have tested no fluoride, whose gap may be several eV too narrow.", "r²SCAN+U can choose the wrong magnetic order, or give one to a crystal that really has none."], "structure": {"cell": {"a": 4.828, "c": 9.951}, "sites": [["Mn", "4e", 0, 0, 0.3331], ["Fe", "2a", 0, 0, 0], ["F", "4f", 0.2975, 0.2975, 0], ["F", "8j", 0.3058, 0.3058, 0.3345]], "relaxed_in": "r²SCAN+U (U = 1.7 eV on Mn and 2.5 eV on Fe)", "starting_structure": "a calculated one from the Alexandria database"}, "values": {"mean_charges_e": {"Mn": 1.66, "Fe": 1.61, "F": -0.82}, "mean_basin_volumes_Å3": {"Mn": 10.1, "Fe": 9.9, "F": 14.3}}, "ground_state": {"method": "r²SCAN+U", "program": "our DFT code", "energy_above_hull_meV_per_atom": 2, "magnetic_order": "antiferromagnetic"}, "run_times": {"this_property": ["Our DFT code, r²SCAN+U single point with Bader charges (18 atoms, 192 k-points, spin-polarised): 27 s on 16 vCPUs (AMD EPYC)."]}}